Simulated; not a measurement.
{"material": "amorphous Hf₄₂Nb₁₈Ta₁₀Te₃₀ oxide", "family": "optical oxide films and glasses", "design": {"base": "Hf", "second": "Nb", "second_percent": 18, "third": "Te", "third_percent": 30, "fourth": "Ta", "fourth_percent": 10}, "nominal_atomic_percent": {"Hf": 13.38, "Nb": 5.73, "O": 68.15, "Ta": 3.18, "Te": 9.55}, "method": "The learned potential PET-MAD-S 1.6 cooled 6 melts of about 100 atoms (starting temperature 4100 to 4400 K) at 90 to 97 K/ps, with its pressure corrected to DFT's, to 45% of their starting temperature, and then to 300 K in a few ps. r²SCAN+rVV10 then relaxed each glass's atoms and volume at 0 K. Springs kept the hot anions from pairing. So fast a quench leaves more disorder than a real glass has, and the composition may really crystallise or unmix. VASP then calculated the cells in r²SCAN+rVV10 at one k-point, without spin. A cell counts as relaxed if no force is over 0.15 eV/Å. A learned potential proposes how the ions follow a strain or a field, and directions in which it slides are pinned. That can leave one cell's modulus a fifth too high. The moduli are Voigt's averages, an upper bound. Neighbours are counted within 1.32 times the cation's usual distance to its three nearest anions, and their means are over the cations. The mean bond length averages each kind of bond's median. The formation energy is from the elements' crystals and molecules, whose runs had their own cutoff and k-meshes, with no correction. The electrons' responses are plain r²SCAN's. The spectrum is of independent electrons on a finer mesh, with the empty bands raised by HSE06's shift. Tauc's line is fitted where α is 30,000 to 200,000 per cm, and no gap is given where it ends well below the cells' lowest transitions. The index is at 633 nm, from ε∞ in a finite field, with that spectrum's dispersion.", "check_against_measurements": {"summary": "Against measurements on dense films and bulk glasses of oxides and oxynitrides, this method's mean error, and its root-mean-square error in a change, were: density 1% low and 5% (45 cases); Young's modulus 18% low and 21% (29 cases); index 1% high and 3% (34 cases); dielectric constant κ 3% low and 37% (76 cases); Tauc gap 13% low and 23% (31 cases, and 1 with no value). Over amorphous materials of all sorts, they were 1% high and 2% for 50 bond lengths, and 1% high and 13% for 53 coordination numbers. No formation energy or thermal conductivity was compared.", "properties": {"density": {"bar": "met", "least_change_taken_as_resolved": "12%"}, "Young's modulus": {"bar": "missed, with an error in a change of 21% (23% among films), against a bar of 11% and 64% for predicting no change", "least_change_taken_as_resolved": "26%"}, "refractive index": {"bar": "missed, with an error in a change of 4.1% among films, against a bar of 3.5% and 19% for predicting no change", "least_change_taken_as_resolved": "7%"}, "dielectric constant κ": {"bar": "missed, with an error in a change of 37% (45% among films), against a bar of 15% and 90% for predicting no change", "least_change_taken_as_resolved": "57%"}, "Tauc gap": {"bar": "missed, with an error in a change of 23%, against a bar of 9% and 39% for predicting no change", "least_change_taken_as_resolved": "26%"}, "mean bond length": {"bar": "missed, with an error in a change of 2.7% among films, against a bar of 2% and 22% for predicting no change", "least_change_taken_as_resolved": "4%"}, "mean coordination number": {"bar": "missed, with an error in a change of 13% (15% among films), against a bar of 10% and 69% for predicting no change", "least_change_taken_as_resolved": "17%"}}}, "density_g_per_cm3": {"mean": 6.918, "standard_error": 0.127, "cells": 6}, "youngs_modulus_gpa": {"mean": 79.826, "standard_error": 7.048, "cells": 6}, "refractive_index": {"mean": 2.107, "standard_error": 0.026, "cells": 4}, "static_dielectric_constant": {"mean": 17.89, "standard_error": 0.745, "cells": 4}, "tauc_gap_ev": {"mean": 3.902, "standard_error": 0.19, "cells": 4}, "mean_coordination": {"mean": 5.545, "standard_error": 0.117, "cells": 6}, "mean_bond_length_angstrom": {"mean": 2.036, "standard_error": 0.006, "cells": 6}, "formation_energy_ev_per_atom": {"mean": -2.722, "standard_error": 0.013, "cells": 6}, "reuss_lower_bound_on_youngs_modulus_gpa": 67.673, "neighbours": {"Hf": {"O": {"number": 6.462, "median_distance_angstrom": 2.111}}, "Nb": {"O": {"number": 5.943, "median_distance_angstrom": 1.989}}, "O": {"Hf": {"number": 1.264, "median_distance_angstrom": 2.111}, "Nb": {"number": 0.509, "median_distance_angstrom": 1.989}, "Ta": {"number": 0.271, "median_distance_angstrom": 1.976}, "Te": {"number": 0.545, "median_distance_angstrom": 1.936}}, "Ta": {"O": {"number": 5.842, "median_distance_angstrom": 1.976}}, "Te": {"O": {"number": 3.912, "median_distance_angstrom": 1.936}}}, "spectrum": {"note": "Near and below the gap it includes the defect states that so fast a quench leaves.", "photon_energy_ev": [2.9, 3.4, 3.9, 4.4, 4.9, 5.4, 5.9, 6.4, 6.9], "epsilon_2": [0.0, 0.0, 0.007, 0.347, 0.967, 2.076, 3.414, 4.43, 4.856]}, "notes_on_the_results": {"remarks": ["HSE06's highest filled and lowest empty levels at Γ, which may be a defect's, lie 4.01, 4.26, 4.03, 3.91 eV apart in the cells. It puts the six levels on each side of the gap 0.99 eV further apart, on average, than r²SCAN does.", "Tauc's line is fitted to the cells' mean r²SCAN spectrum of independent electrons, raised by that much, where α is 30,000 to 200,000 cm⁻¹. α first reaches 10,000 cm⁻¹ at 4.20 eV and 100,000 cm⁻¹ at 4.95 eV.", "The cells' own indices are 2.105, 2.056, 2.083, 2.179, and those cells' mean density is 6.809 g/cm³."]}, "run_times": ["melt and quench on the learned potential PET-MAD-S 1.6 (with VASP's single points, to correct its pressure), 6 runs (97 to 101 atoms): 8,098 to 9,956 s each on 4 vCPUs (AMD EPYC).", "r²SCAN+rVV10 relaxation in VASP, 6 runs (97 to 101 atoms): 423 to 1,743 s each on 16 vCPUs (AMD EPYC, Intel Xeon).", "r²SCAN response to a field in VASP, 4 runs (97 to 101 atoms): 1,407 to 5,692 s each on 16 vCPUs (AMD EPYC, Intel Xeon).", "r²SCAN+rVV10 force constants in VASP, 4 runs (97 to 101 atoms): 515 to 1,078 s each on 16 vCPUs (AMD EPYC, Intel Xeon).", "r²SCAN+rVV10 elastic constants in VASP, 6 runs (97 to 101 atoms): 918 to 1,544 s each on 16 vCPUs (AMD EPYC, Intel Xeon).", "HSE06 levels in VASP, 4 runs (97 to 101 atoms): 166 to 407 s each on 16 vCPUs (AMD EPYC, Intel Xeon).", "r²SCAN optical spectrum in VASP, 4 runs (97 to 101 atoms): 584 to 1,016 s each on 16 vCPUs (AMD EPYC, Intel Xeon)."]}